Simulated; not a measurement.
{"formula": "MgHgPtO4", "space_group": "Imma", "property": "spin–orbit splittings at the band edges", "method": {"name": "r²SCAN with spin–orbit coupling", "program": "dft", "known_error": "In our tests on 11 semiconductors with no atom heavier than tellurium, r²SCAN's split-off energies were typically 5% under the measured ones (in Carrier and Wei, arXiv:cond-mat/0403409), while its gaps are usually too narrow, and its spin splittings have had only one test against measurement (Sakano et al., arXiv:1205.3005)."}, "notes": ["The bands, and so the gap, were made self-consistent with spin–orbit coupling, with no atom moved.", "The crystal has an inversion, which with time reversal keeps every level twofold, so no band's spins are split.", "Coordinates of k are in the reciprocal axes of the conventional cell.", "The remaining notes are on the crystal's structure and ground state.", "In our tests on compounds of Rh, Ir, Pd, Pt or Au with oxygen or a halogen, the gap in r²SCAN was typically 30 to 50% narrower than HSE06's, which may itself be too wide."], "values": {"r²SCAN_gap_without_the_coupling_eV": 1.19, "r²SCAN_gap_with_the_coupling_eV": 1.2, "valence_top_at": "zone-boundary point k = (0, 0, 1)", "conduction_bottom_at": "zone-boundary point k = (0, 0, 1)", "valence_spin_splitting_meV": 0, "valence_spin_splitting_coefficient_α_eV_Å": 0, "conduction_spin_splitting_meV": 0, "conduction_spin_splitting_coefficient_α_eV_Å": 0}, "structure": {"cell": {"a": 6.183, "b": 6.396, "c": 8.844}, "sites": [["Mg", "4c", 0.25, 0.25, 0.25], ["Hg", "4e", 0, 0.25, 0.6557], ["Pt", "4a", 0, 0, 0], ["O", "8h", 0, 0.0424, 0.2275], ["O", "8i", 0.2061, 0.25, 0.01]], "relaxed_in": "r²SCAN", "starting_structure": "a guess, made by putting other elements into another crystal's structure, and relaxing or resizing it with learned potentials"}, "ground_state": {"method": "r²SCAN", "program": "dft", "energy_above_hull_meV_per_atom": 0, "magnetic_order": "none"}, "notes_on_the_results": {"notes": ["Without the coupling, the valence edge at the zone-boundary point k = (0, 0, 1) has three levels within 321 meV. With it, the second pair of levels there lies 142 meV lower than the first, and the third 511 meV lower. The closest fit to one threefold level has a split-off energy of 365 meV. That doesn't count as a value, since levels so far apart may be unrelated, and fit by chance.", "Without the coupling, the conduction edge isn't a threefold level that lies clear of the other bands, so it gets no split-off energy."]}, "run_times": {"this_property": ["r²SCAN+SOC single point with band energies (14 atoms, 4×4×4 k-mesh, with a search for the band edges over many further k-points): 12 s on 16 vCPUs (AMD EPYC)."]}}